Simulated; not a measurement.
{"material": "amorphous Al₅₉Hf₄₁ oxynitride with 26% N", "family": "amorphous high-κ oxides", "design": {"base": "Al", "second": "Hf", "second_percent": 41, "third": null, "third_percent": 0, "fourth": null, "fourth_percent": 0, "nitrogen": 26}, "nominal_atomic_percent": {"Al": 23.52, "Hf": 16.34, "N": 15.64, "O": 44.5}, "method": "One cell of this glass, which learned potentials quenched from the melt and DFT then relaxed. One cell's values scatter about the glass's. Springs kept the hot anions from pairing. So fast a quench leaves more disorder than a real glass has, and the composition may really crystallise or unmix. VASP then calculated the cells in r²SCAN+rVV10 at one k-point, without spin. A cell counts as relaxed if no force is over 0.15 eV/Å. A learned potential proposes how the ions follow a strain or a field, and directions in which it slides are pinned. That can leave one cell's modulus a fifth too high. The moduli are Voigt's averages, an upper bound. Neighbours are counted within 1.32 times the cation's usual distance to its three nearest anions, and their means are over the cations. The mean bond length averages each kind of bond's median. The formation energy is from the elements' crystals and molecules, whose runs had their own cutoff and k-meshes, with no correction. The electrons' responses are plain r²SCAN's. The spectrum is of independent electrons on a finer mesh, with the empty bands raised by HSE06's shift. Tauc's line is fitted where α is 30,000 to 200,000 per cm, and no gap is given where it ends well below the cells' lowest transitions. The index is at 633 nm, from ε∞ in a finite field, with that spectrum's dispersion.", "check_against_measurements": {"summary": "Against measurements on dense films and bulk glasses of oxides and oxynitrides, this method's mean error, and its root-mean-square error in a change, were: density 1% low and 5% (45 cases); Young's modulus 18% low and 21% (29 cases); index 1% high and 3% (34 cases); dielectric constant κ 3% low and 37% (76 cases); Tauc gap 13% low and 23% (31 cases, and 1 with no value). Over amorphous materials of all sorts, they were 1% high and 2% for 50 bond lengths, and 1% high and 13% for 53 coordination numbers. No formation energy or thermal conductivity was compared.", "properties": {"density": {"bar": "met", "least_change_taken_as_resolved": "12%"}, "Young's modulus": {"bar": "missed, with an error in a change of 21% (23% among films), against a bar of 11% and 64% for predicting no change", "least_change_taken_as_resolved": "26%"}, "refractive index": {"bar": "missed, with an error in a change of 4.1% among films, against a bar of 3.5% and 19% for predicting no change", "least_change_taken_as_resolved": "7%"}, "dielectric constant κ": {"bar": "missed, with an error in a change of 37% (45% among films), against a bar of 15% and 90% for predicting no change", "least_change_taken_as_resolved": "57%"}, "Tauc gap": {"bar": "missed, with an error in a change of 23%, against a bar of 9% and 39% for predicting no change", "least_change_taken_as_resolved": "26%"}, "mean bond length": {"bar": "missed, with an error in a change of 2.7% among films, against a bar of 2% and 22% for predicting no change", "least_change_taken_as_resolved": "4%"}, "mean coordination number": {"bar": "missed, with an error in a change of 13% (15% among films), against a bar of 10% and 69% for predicting no change", "least_change_taken_as_resolved": "17%"}}}, "atoms_in_the_cell": {"Al": 23, "Hf": 16, "N": 15, "O": 44}, "density_g_per_cm3": 6.439, "youngs_modulus_gpa": 185.124, "mean_coordination": 5.256, "mean_bond_length_angstrom": 1.991, "formation_energy_ev_per_atom": -2.906, "static_dielectric_constant": 14.449, "refractive_index": 2.033, "tauc_gap_ev": 4.189, "bulk_modulus_gpa": 159.854, "shear_modulus_gpa": 70.821, "electronic_dielectric_constant": 3.992, "hse06_gap_between_levels_at_gamma_ev": 3.846, "failures": [], "structure_from_the_learned_potential": {"cubic_cell_side_angstrom": 10.438, "positions_angstrom": {"Al": [[8.701, 2.458, 7.817], [8.275, 3.12, 2.139], [8.693, 10.158, 7.996], [8.077, 7.446, 3.802], [8.208, 4.552, 5.654], [5.18, 6.871, 3.082], [3.362, 4.301, 3.489], [7.46, 8.0, 9.469], [6.245, 1.468, 0.508], [3.171, 1.513, 10.409], [1.163, 1.387, 8.191], [3.841, 1.436, 2.786], [0.803, 6.201, 8.835], [9.057, 2.163, 4.683], [1.584, 10.356, 2.332], [0.169, 3.295, 10.312], [4.843, 6.846, 9.324], [3.29, 1.77, 5.767], [4.736, 8.97, 0.676], [1.06, 2.833, 2.584], [8.074, 5.937, 1.724], [5.99, 2.696, 4.24], [9.441, 9.704, 3.961]], "Hf": [[2.733, 3.723, 8.674], [3.11, 6.145, 6.437], [3.695, 9.0, 4.537], [2.099, 8.815, 9.808], [6.112, 7.69, 6.315], [9.06, 7.15, 6.729], [6.886, 10.089, 2.758], [7.902, 4.948, 9.179], [5.407, 4.204, 0.914], [0.69, 6.612, 4.144], [1.424, 9.169, 6.639], [6.614, 0.319, 5.938], [5.718, 2.889, 7.746], [0.861, 3.893, 5.835], [9.614, 8.522, 0.719], [2.364, 5.951, 1.01]], "N": [[3.498, 7.467, 0.014], [1.967, 2.471, 6.903], [8.602, 8.994, 2.453], [8.653, 9.344, 9.638], [2.149, 7.818, 5.284], [2.283, 5.081, 4.82], [7.507, 4.385, 1.119], [7.305, 1.197, 7.643], [9.214, 3.434, 9.245], [9.948, 5.534, 5.659], [7.78, 3.386, 4.08], [7.301, 4.145, 7.317], [8.252, 0.536, 4.561], [1.572, 2.24, 9.752], [5.215, 2.05, 5.896]], "O": [[0.254, 2.745, 4.145], [6.251, 2.861, 9.869], [10.042, 3.024, 1.584], [4.607, 7.067, 7.565], [3.086, 2.473, 4.086], [2.057, 4.224, 2.246], [9.596, 8.083, 4.772], [6.798, 8.705, 4.396], [7.493, 1.567, 1.774], [4.963, 8.508, 2.468], [1.854, 7.597, 7.987], [4.541, 2.046, 1.161], [9.921, 1.026, 7.882], [4.997, 9.413, 6.037], [2.717, 0.044, 5.64], [7.535, 6.425, 5.398], [8.278, 6.895, 0.243], [1.617, 7.068, 2.473], [4.122, 5.728, 2.265], [4.028, 2.11, 8.877], [9.37, 2.985, 6.224], [5.071, 3.731, 3.141], [1.928, 10.208, 8.293], [9.583, 6.149, 8.385], [4.676, 6.983, 4.823], [1.636, 5.162, 7.527], [0.578, 10.27, 3.703], [5.487, 1.022, 3.559], [7.321, 6.956, 8.002], [7.518, 9.097, 6.9], [2.096, 1.562, 1.864], [6.839, 6.571, 2.785], [4.173, 4.435, 7.347], [3.465, 10.18, 0.137], [9.355, 6.33, 2.882], [0.743, 7.312, 10.3], [6.012, 10.228, 0.896], [1.146, 4.872, 10.04], [9.981, 8.944, 7.168], [3.211, 10.178, 2.985], [5.897, 5.558, 9.858], [0.916, 9.635, 0.882], [5.791, 8.275, 9.803], [3.635, 4.532, 10.343]]}}, "structure_relaxed_by_dft": {"cubic_cell_side_angstrom": 10.423, "positions_angstrom": {"Al": [[8.673, 2.465, 7.803], [8.264, 3.116, 2.145], [8.675, 10.156, 7.982], [8.065, 7.451, 3.799], [8.207, 4.55, 5.647], [5.172, 6.86, 3.071], [3.356, 4.305, 3.482], [7.455, 7.993, 9.444], [6.248, 1.466, 0.497], [3.168, 1.502, 10.396], [1.164, 1.385, 8.186], [3.833, 1.424, 2.78], [0.793, 6.185, 8.816], [9.052, 2.157, 4.681], [1.577, 10.333, 2.335], [0.161, 3.284, 10.3], [4.836, 6.832, 9.318], [3.287, 1.776, 5.753], [4.724, 8.95, 0.656], [1.066, 2.826, 2.586], [8.056, 5.925, 1.724], [5.991, 2.69, 4.231], [9.423, 9.697, 3.961]], "Hf": [[2.729, 3.717, 8.664], [3.077, 6.163, 6.44], [3.701, 8.982, 4.525], [2.081, 8.8, 9.784], [6.094, 7.658, 6.309], [9.035, 7.165, 6.728], [6.848, 10.056, 2.737], [7.883, 4.958, 9.174], [5.391, 4.189, 0.92], [0.693, 6.607, 4.139], [1.416, 9.191, 6.61], [6.597, 0.298, 5.92], [5.701, 2.889, 7.733], [0.853, 3.884, 5.833], [9.603, 8.483, 0.734], [2.35, 5.95, 1.004]], "N": [[3.497, 7.465, 0.02], [1.969, 2.463, 6.898], [8.583, 8.977, 2.458], [8.675, 9.318, 9.623], [2.148, 7.812, 5.287], [2.269, 5.083, 4.813], [7.491, 4.374, 1.113], [7.301, 1.177, 7.627], [9.199, 3.438, 9.225], [9.933, 5.531, 5.651], [7.777, 3.383, 4.073], [7.297, 4.144, 7.303], [8.228, 0.54, 4.553], [1.568, 2.225, 9.753], [5.213, 2.044, 5.884]], "O": [[0.265, 2.729, 4.142], [6.254, 2.853, 9.849], [10.026, 3.02, 1.59], [4.583, 7.047, 7.56], [3.085, 2.474, 4.07], [2.051, 4.225, 2.24], [9.58, 8.074, 4.769], [6.776, 8.704, 4.408], [7.473, 1.566, 1.781], [4.987, 8.505, 2.448], [1.824, 7.578, 7.965], [4.539, 2.042, 1.162], [9.909, 1.037, 7.868], [4.988, 9.384, 6.044], [2.738, 0.047, 5.62], [7.523, 6.421, 5.38], [8.263, 6.868, 0.229], [1.637, 7.089, 2.477], [4.118, 5.722, 2.25], [4.027, 2.107, 8.874], [9.357, 2.983, 6.216], [5.069, 3.727, 3.134], [1.932, 10.193, 8.279], [9.557, 6.155, 8.376], [4.666, 6.966, 4.81], [1.626, 5.143, 7.521], [0.583, 10.254, 3.722], [5.476, 1.007, 3.562], [7.294, 6.931, 7.992], [7.518, 9.061, 6.892], [2.094, 1.553, 1.861], [6.835, 6.572, 2.785], [4.168, 4.42, 7.339], [3.453, 10.156, 0.129], [9.355, 6.339, 2.853], [0.755, 7.273, 10.3], [5.998, 10.216, 0.877], [1.146, 4.853, 10.014], [9.966, 8.955, 7.145], [3.208, 10.15, 2.969], [5.892, 5.55, 9.859], [0.905, 9.606, 0.892], [5.789, 8.265, 9.775], [3.634, 4.552, 10.322]]}}, "run_times": ["melt and quench on the learned potential PET-MAD-S 1.6 (with VASP's single points, to correct its pressure), 6 runs (98 to 103 atoms): 3,254 to 13,029 s each on 4 vCPUs (AMD EPYC, Intel Xeon).", "r²SCAN+rVV10 relaxation in VASP, 6 runs (98 to 103 atoms): 322 to 605 s each on 16 vCPUs (AMD EPYC, Intel Xeon).", "r²SCAN response to a field in VASP, 4 runs (98 to 103 atoms): 940 to 1,638 s each on 16 vCPUs (AMD EPYC).", "r²SCAN+rVV10 force constants in VASP, 4 runs (98 to 103 atoms): 590 to 740 s each on 16 vCPUs (AMD EPYC).", "r²SCAN+rVV10 elastic constants in VASP, 6 runs (98 to 103 atoms): 585 to 1,064 s each on 16 vCPUs (AMD EPYC, Intel Xeon).", "HSE06 levels in VASP, 4 runs (98 to 103 atoms): 189 to 213 s each on 16 vCPUs (AMD EPYC).", "r²SCAN optical spectrum in VASP, 4 runs (98 to 103 atoms): 570 to 863 s each on 16 vCPUs (AMD EPYC)."]}